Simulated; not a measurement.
{"formula": "RhGe13Si17P", "space_group": "Pm", "property": "orbital make-up of the electronic states", "method": {"name": "r²SCAN, with Löwdin's projections of the states", "program": "our DFT code", "known_error": "In our tests on 61 crystals, our DFT code and VASP agreed within 0.05 eV on a centre and 1 point on a share nine times in ten, but another choice of orbitals often changes a share by 10 to 60% of itself, and typically moves a centre by 0.1 eV, or by 0.3 for an early metal's d and 0.7 for a metal's p."}, "notes": ["Our DFT code projects the states on free atoms' orbitals, made orthogonal by Löwdin's method, and our own script averages over energy, so counts and shares are approximate.", "A shell's centre is the mean energy of the middle 80% of its filled states, over all its element's atoms, and its marks are the means around their 10% and 90% points. Its count includes its share of the bonds, so a formally empty shell has one too.", "Energies are from the Fermi level, and states are counted down to −12 eV, or −17 for Ge 4s, Ge 4p, Si 3p and P 3p. A shell may have gaps between its marks, so its centre is a mean and needn't be a level. Weight in a distant band can pull a mark far out, and the centre too.", "Densities of states are of both spins, and are converged to about 5%, except beside narrow peaks and in dips. Those at the Fermi level are averaged over about 0.1 eV, so beside a steep edge they take in its tail.", "The rest of the states lies in shells that aren't named, such as most elements' outer s, or in no orbital, as between the atoms. Most metals' empty p shells aren't projected on, so their neighbours' counts and shares take in part of that weight."], "values": {"filled_shells": {"Rh 4d": {"electrons_per_atom": 8.3, "centre_eV": -3.37, "lower_mark_eV": -5.5, "upper_mark_eV": -1.5}, "Ge 4s": {"electrons_per_atom": 1.3, "centre_eV": -9.57, "lower_mark_eV": -12.2, "upper_mark_eV": -5.2}, "Ge 4p": {"electrons_per_atom": 2.8, "centre_eV": -3.97, "lower_mark_eV": null, "upper_mark_eV": -1.6}, "Si 3p": {"electrons_per_atom": 2.7, "centre_eV": -4.14, "lower_mark_eV": null, "upper_mark_eV": -1.7}, "P 3p": {"electrons_per_atom": 3.5, "centre_eV": -4.43, "lower_mark_eV": -7.6, "upper_mark_eV": -1.3}}, "states_at_the_fermi_level_per_eV_per_atom": 0.046, "mean_states_per_eV_per_atom_in_ranges_from_the_fermi_level": {"−1.5 to 0 eV": 0.15, "−0.3 to 0 eV": 0.04, "0 to 0.3 eV": 0.058, "0 to 1.5 eV": 0.21}, "shares_at_the_fermi_level_percent": {"Si 3p": 27, "Rh 4d": 24, "P 3p": 22, "Ge 4p": 11, "Ge 4s": 2, "the rest": 13}, "states_at_the_fermi_level_per_eV_per_atom_of_its_element": {"Rh 4d": 0.36, "Ge 4s": 0.003, "Ge 4p": 0.013, "Si 3p": 0.023, "P 3p": 0.33}}, "structure": {"cell": {"a": 5.528, "b": 3.922, "c": 30.869, "beta": 90.03}, "sites": [["Rh", "1a", -0.0056, 0, 0.0004], ["Ge", "1a", 0.0384, 0, 0.6248], ["Ge", "1a", 0.0408, 0, 0.8806], ["Ge", "1a", 0.0502, 0, 0.1184], ["Ge", "1a", 0.2876, 0, 0.4353], ["Ge", "1a", 0.2886, 0, 0.6905], ["Ge", "1b", 0.5373, 0.5, 0.1841], ["Ge", "1b", 0.5317, 0.5, 0.9408], ["Ge", "1b", 0.5493, 0.5, 0.4352], ["Ge", "1b", 0.5486, 0.5, 0.6893], ["Ge", "1b", 0.7887, 0.5, 0.1194], ["Ge", "1b", 0.7979, 0.5, 0.2482], ["Ge", "1b", 0.7987, 0.5, 0.5008], ["Ge", "1b", 0.799, 0.5, 0.7548], ["Si", "1a", 0.0397, 0, 0.3711], ["Si", "1a", 0.049, 0, 0.5002], ["Si", "1a", 0.0488, 0, 0.2471], ["Si", "1a", 0.0486, 0, 0.7553], ["Si", "1a", 0.2782, 0, 0.9469], ["Si", "1a", 0.2884, 0, 0.184], ["Si", "1a", 0.2908, 0, 0.0526], ["Si", "1a", 0.2966, 0, 0.3097], ["Si", "1a", 0.2981, 0, 0.5622], ["Si", "1a", 0.2985, 0, 0.8171], ["Si", "1b", 0.5392, 0.5, 0.5632], ["Si", "1b", 0.5398, 0.5, 0.3107], ["Si", "1b", 0.5352, 0.5, 0.0566], ["Si", "1b", 0.5397, 0.5, 0.8172], ["Si", "1b", 0.7886, 0.5, 0.6249], ["Si", "1b", 0.7898, 0.5, 0.8785], ["Si", "1b", 0.7972, 0.5, 0.3715], ["P", "1b", 0.7979, 0.5, 0.0002]], "relaxed_in": "r²SCAN", "starting_structure": "a calculated one from the Open Quantum Materials Database"}, "ground_state": {"method": "r²SCAN", "program": "our DFT code", "energy_above_hull_meV_per_atom": 59, "magnetic_order": "none"}, "notes_on_the_results": {"notes": ["Part of Ge 4p lies far down, among the s bands, which pull its lower mark down to −9.2 eV, so that isn't given as a value.", "Part of Si 3p lies far down, among the s bands, which pull its lower mark down to −9.2 eV, so that isn't given as a value.", "Within 1.5 eV of the Fermi level the density of states, per eV and atom and averaged over about 0.1 eV, is highest (0.46) at the lower end of that range. Within 1.5 eV of the Fermi level it is lowest (0.039) at −0.20 eV."]}, "run_times": {"this_property": ["Our DFT code, r²SCAN single point with density of states (32 atoms, 189 k-points, 612-point k-mesh for the density of states): 7.3 min on 16 vCPUs (AMD EPYC)."]}}